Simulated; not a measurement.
{"formula": "La3Mn4Sn4", "space_group": "Immm", "property": "vacancy", "of": {"defect": "La vacancy", "site": ["La", "4j", 0.5, 0, 0.3733], "charge": 0}, "method": {"name": "r²SCAN supercell, relaxed in a fixed cell", "program": "dft", "known_error": "In 25 pure metals the vacancy's energy was 0.3 eV from the measured one on average and up to 1.1 eV off; no alloy or metallic compound was checked, and of magnetic compounds only two oxides, whose O vacancies were 0.3 and 0.9 eV too high."}, "notes": ["It is in an antiferromagnetic supercell of 55 atoms that repeats every 11.1 Å.", "In the compound the chemical potential of La is at most its element's, and wherever it is lower, the vacancy costs less by as much.", "An element's sites are numbered in the order in which the structure lists them.", "The values leave out spin–orbit coupling.", "The remaining notes are on the crystal's structure and ground state.", "r²SCAN can give a metal moments that are too large, or that the real one lacks, and can choose the wrong order.", "r²SCAN's large moments on Mn made several metals' volumes over 5% too large in our tests."], "structure": {"cell": {"a": 4.711, "b": 7.553, "c": 15.347}, "sites": [["La", "2a", 0, 0, 0], ["La", "4j", 0.5, 0, 0.3733], ["Mn", "8l", 0, 0.3156, 0.3273], ["Sn", "4h", 0, 0.1954, 0.5], ["Sn", "4i", 0, 0, 0.2177]], "relaxed_in": "r²SCAN", "starting_structure": "a calculated one from the Open Quantum Materials Database"}, "values": {"formation_energy_with_its_atom_put_in_its_element_eV": 3.0, "the_same_with_no_atom_moved_eV": 3.14, "element_as": "double hcp La (space group P6_3/mmc)", "change_of_net_moment_muB": 0.2}, "ground_state": {"method": "r²SCAN", "program": "dft", "energy_above_hull_meV_per_atom": 0, "magnetic_order": "antiferromagnetic"}, "notes_on_the_results": {"notes": ["Of the sites that DFT relaxed, the cheapest is La2.", "Relaxing moves the nearest atoms: 6 Sn by 0.03 Å inwards on average; 6 Mn by 0.07 Å inwards on average; 1 La by 0.07 Å inwards.", "A learned potential (PET-OMat) gave DFT its first guesses, and found no other low minimum by pushing the atoms around this vacancy. Also relaxed: La1, 0.38 eV higher (its largest move is Sn's 0.12 Å). That comparison is only on the relaxation's coarser k-points."]}, "run_times": {"this_property": ["The learned potential PET-OMat, relaxations of a supercell with a vacancy (54 atoms, 2 defect positions): 42 s on 16 vCPUs (AMD EPYC).", "r²SCAN relaxation in a fixed cell, 3 runs (12 k-points, spin-polarised): from 1.8 min (54 atoms, 5 steps) to 2.1 min (55 atoms, 4 steps) on 16 vCPUs (AMD EPYC), summing to 5.7 min.", "r²SCAN single point, 4 runs (spin-polarised): from 61 s (54 atoms, 12 k-points) to 7.7 min (54 atoms, 120 k-points) on 16 vCPUs (AMD EPYC), summing to 12 min.", "r²SCAN single point (11 atoms, 60 k-points, spin-polarised): 45 s on 4 vCPUs (Intel Xeon Platinum 8259CL).", "Together these used 5.0 vCPU-hours.", "Its runs, timed or not, include those on the perfect crystal, but not any shared ones behind its element's energy."]}}